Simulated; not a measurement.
{"formula": "Ta2O5", "space_group": "C2/c", "property": "a calculation that gave no result", "of": {"calculation": "a search for hops in a learned potential", "settings": {"ion": "O", "by": "interstitial"}}, "method": {"name": "a search for hops in a learned potential, for the crystal as relaxed in r²SCAN", "program": "UPET 0.3.1, and the DFT code"}, "notes": ["The remaining notes are on the crystal's structure and ground state.", "In a wide-gap oxide of Ti, V, Nb, Ta, Mo or W, the gap in r²SCAN is typically 0 to 15% below the measured edge of absorption, by our tests."], "caution": "Some of these results are doubtful; see the notes after them.", "structure": {"cell": {"a": 12.82, "b": 4.867, "c": 5.534, "beta": 103.83}, "sites": [["Ta", "8f", 0.1402, 0.2463, 0.2654], ["O", "4e", 0, 0.1031, 0.25], ["O", "8f", 0.1102, 0.4453, 0.9751], ["O", "8f", 0.2049, 0.0706, 0.6275]], "relaxed_in": "r²SCAN", "starting_structure": "a calculated one from the Open Quantum Materials Database"}, "ground_state": {"method": "r²SCAN", "program": "dft", "energy_above_hull_meV_per_atom": 0, "magnetic_order": "none"}, "notes_on_the_results": {"notes": ["No barrier is given for interstitial O, since the search in the learned potential failed to reach the saddle of a hop that may decide the barrier, and a second search, in PET-OMat, gave no sound path either. So DFT had no sound path to calculate. The search ran in the learned potential PET-MAD, in a supercell of 84 atoms that repeats every 10.4 Å, with the crystal's lattice held. The interstitial and its saddles were then relaxed again in a cell of 252 atoms (12.8 Å), whose energies are given. The potential has no notion of charge. The interstitial can rest in several forms. Form A is a pair of O atoms 1.49 Å apart that share one O1 site. Form B, which is 0.21 eV higher, is at (0.43, 0.23, 0.09), with 1 Ta at 2.00 Å and 1 O at 1.49 Å. Form C, which is 0.21 eV higher, is at (0.46, 0.44, 0.20), with 1 Ta at 1.99 Å and 1 O at 1.48 Å. Form D, which is 0.35 eV higher, is at (0.13, 0.12, 0.64), with 2 Ta at 2.01 to 2.20 Å and 1 O at 1.48 Å. Energies are counted from the interstitial's lowest form. The interstitial's lowest hops are one from form A to form C, in which 2 atoms move together, by 0.98 and 0.76 Å, with its saddle at 0.27 eV; one from form A to form A, in which 3 atoms move together, by 1.51, 0.76 and 0.76 Å, at 0.88 eV in the smaller cell; one from form B to form B, in which 2 atoms move together, by 2.93 and 1.04 Å, at 1.42 eV in the smaller cell. A saddle that is given only for the smaller cell couldn't be followed into the larger. Of 40 candidate hops, 4 were followed to a saddle, and 1 of those proved to be several hops in a row. As the potential relaxes them, without DFT, the hops that it followed to a saddle cross the crystal along c at 0.88 eV, which is at best an upper limit. That figure doesn't count as a value. Halfway along, and roughly relaxed by the potential in the smaller cell, 2 hops whose saddles weren't reached lie at 0.11 eV (though its saddle is probably over 0.22) and 0.30 eV. The search broke down there, so that is no result. Every barrier, place, length and energy here, but the perfect crystal's, comes from structures that the learned potential relaxed and DFT didn't. Fixed settings of the search for hops, unless a run says otherwise: BFGS relaxes the defect's forms to 0.015 eV/Å or for 150 steps, whichever comes first. A band starts with 5 to 9 images between its ends, and has springs of 1 eV/Å² and the improved tangent. FIRE moves it to 0.3 eV/Å or for 25 steps, and then, with its top image climbing and looser limits for the others, to 0.04 eV/Å or for 80 steps. A band that passes a resting place is split there. A top image that hasn't settled is then moved on its own, by BFGS. A hop is given up if its ends relax to other places, if over 0.12 eV/Å is left on its top image, or if an atom jumps over 2.2 Å between images. In a larger cell BFGS relaxes each form and saddle to 0.01 eV/Å or for 110 steps, with a saddle kept from moving along its band. Any band still running 120 minutes into the search is stopped, and so is any relaxation at 180 minutes. Within one search, any second potential only recalculates the energies, with no atom moved, and its figures aren't given here.", "In hindsight, the atoms don't move in step in the hop whose moves are 1.51, 0.76 and 0.76 Å, though they're said to move together. At the top of its path, at least one of them has under a third of the fastest one's pace, for the length of its move."]}, "run_times": {"this_calculation": ["The learned potential PET-MAD, relaxations and nudged elastic bands for an interstitial's hops (85 atoms, at least 4 paths, minima and saddles relaxed again with 253 atoms): 81 min on 16 vCPUs (AMD EPYC).", "The learned potential PET-OMat, relaxations and nudged elastic bands for an interstitial's hops (85 atoms, at least 10 paths, minima and saddles relaxed again with 253 atoms): 34 min on 16 vCPUs (Intel Xeon).", "Together these used 31 vCPU-hours."]}}